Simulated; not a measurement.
{"material": "amorphous Bi₇₀Al₃₀ oxide", "family": "optical oxide films and glasses", "design": {"base": "Bi", "second": "Al", "second_percent": 30, "third": null, "third_percent": 0, "fourth": null, "fourth_percent": 0}, "nominal_atomic_percent": {"Al": 12.0, "Bi": 28.0, "O": 60.0}, "method": "One cell of this glass, which learned potentials quenched from the melt and DFT then relaxed. One cell's values scatter about the glass's. Springs kept the hot anions from pairing. So fast a quench leaves more disorder than a real glass has, and the composition may really crystallise or unmix. VASP then calculated the cells in r²SCAN+rVV10 at one k-point, without spin. A cell counts as relaxed if no force is over 0.15 eV/Å. A learned potential proposes how the ions follow a strain or a field, and directions in which it slides are pinned. That can leave one cell's modulus a fifth too high. The moduli are Voigt's averages, an upper bound. Neighbours are counted within 1.32 times the cation's usual distance to its three nearest anions, and their means are over the cations. The mean bond length averages each kind of bond's median. The formation energy is from the elements' crystals and molecules, whose runs had their own cutoff and k-meshes, with no correction. The electrons' responses are plain r²SCAN's. The spectrum is of independent electrons on a finer mesh, with the empty bands raised by HSE06's shift. Tauc's line is fitted where α is 30,000 to 200,000 per cm, and no gap is given where it ends well below the cells' lowest transitions. The index is at 633 nm, from ε∞ in a finite field, with that spectrum's dispersion.", "check_against_measurements": {"summary": "Against measurements on dense films and bulk glasses of oxides and oxynitrides, this method's mean error, and its root-mean-square error in a change, were: density 1% low and 5% (45 cases); Young's modulus 18% low and 21% (29 cases); index 1% high and 3% (34 cases); dielectric constant κ 3% low and 37% (76 cases); Tauc gap 13% low and 23% (31 cases, and 1 with no value). Over amorphous materials of all sorts, they were 1% high and 2% for 50 bond lengths, and 1% high and 13% for 53 coordination numbers. No formation energy or thermal conductivity was compared.", "properties": {"density": {"bar": "met", "least_change_taken_as_resolved": "12%"}, "Young's modulus": {"bar": "missed, with an error in a change of 21% (23% among films), against a bar of 11% and 64% for predicting no change", "least_change_taken_as_resolved": "26%"}, "refractive index": {"bar": "missed, with an error in a change of 4.1% among films, against a bar of 3.5% and 19% for predicting no change", "least_change_taken_as_resolved": "7%"}, "dielectric constant κ": {"bar": "missed, with an error in a change of 37% (45% among films), against a bar of 15% and 90% for predicting no change", "least_change_taken_as_resolved": "57%"}, "Tauc gap": {"bar": "missed, with an error in a change of 23%, against a bar of 9% and 39% for predicting no change", "least_change_taken_as_resolved": "26%"}, "mean bond length": {"bar": "missed, with an error in a change of 2.7% among films, against a bar of 2% and 22% for predicting no change", "least_change_taken_as_resolved": "4%"}, "mean coordination number": {"bar": "missed, with an error in a change of 13% (15% among films), against a bar of 10% and 69% for predicting no change", "least_change_taken_as_resolved": "17%"}}}, "atoms_in_the_cell": {"Al": 12, "Bi": 28, "O": 60}, "density_g_per_cm3": 7.242, "youngs_modulus_gpa": 50.172, "mean_coordination": 4.65, "mean_bond_length_angstrom": 2.137, "formation_energy_ev_per_atom": -1.847, "bulk_modulus_gpa": 43.255, "shear_modulus_gpa": 19.198, "hse06_gap_between_levels_at_gamma_ev": 3.431, "failures": ["It gave no response to a field. The electrons didn't reach self-consistency."], "structure_from_the_learned_potential": {"cubic_cell_side_angstrom": 11.868, "positions_angstrom": {"Al": [[7.296, 5.495, 5.996], [8.74, 9.488, 3.897], [11.013, 3.858, 4.282], [2.17, 4.006, 4.848], [11.682, 10.323, 9.93], [0.574, 7.979, 8.26], [1.865, 8.241, 11.557], [7.475, 3.763, 0.148], [7.148, 9.193, 1.379], [1.352, 5.85, 10.408], [9.03, 9.162, 10.985], [6.371, 10.557, 10.675]], "Bi": [[2.638, 1.823, 2.153], [4.788, 5.468, 3.857], [8.943, 1.915, 2.454], [9.016, 1.081, 9.929], [11.579, 11.702, 1.151], [2.752, 11.578, 11.008], [7.389, 4.209, 8.873], [11.845, 8.463, 2.275], [5.557, 0.627, 8.53], [8.494, 6.148, 2.619], [5.508, 7.087, 11.0], [8.914, 7.444, 8.042], [0.698, 4.968, 1.63], [6.347, 10.681, 5.32], [4.138, 8.932, 1.804], [5.779, 2.373, 4.652], [1.308, 1.588, 8.635], [2.451, 7.839, 4.937], [8.887, 1.974, 6.456], [6.005, 0.903, 1.156], [3.933, 5.478, 7.828], [3.973, 3.757, 11.088], [11.425, 11.186, 4.671], [10.803, 6.702, 5.222], [11.29, 4.457, 8.121], [2.709, 1.073, 5.527], [9.78, 5.785, 11.095], [3.718, 9.152, 7.864]], "O": [[0.727, 6.642, 3.01], [9.428, 5.387, 8.992], [5.833, 10.738, 7.413], [4.157, 8.828, 5.846], [11.694, 4.99, 10.383], [4.823, 10.899, 9.907], [5.937, 2.998, 0.436], [5.071, 1.089, 3.106], [2.543, 4.849, 9.653], [2.797, 5.638, 5.091], [4.034, 7.44, 3.354], [8.739, 8.844, 0.803], [1.408, 0.903, 0.538], [7.451, 9.297, 10.213], [7.246, 0.861, 5.189], [1.392, 7.485, 9.779], [7.692, 3.739, 6.409], [7.201, 5.639, 4.136], [9.767, 7.695, 10.282], [3.046, 1.423, 9.764], [8.243, 9.823, 5.561], [1.93, 8.835, 1.524], [5.452, 5.432, 5.896], [10.073, 2.698, 8.253], [1.868, 2.889, 6.189], [9.882, 10.772, 3.371], [7.232, 9.642, 3.045], [10.458, 1.61, 1.108], [0.877, 9.663, 11.182], [1.963, 7.878, 7.158], [2.453, 3.758, 1.214], [3.565, 3.248, 4.074], [5.188, 4.383, 9.187], [7.025, 0.335, 10.465], [10.201, 5.238, 3.505], [8.378, 3.87, 1.69], [8.472, 2.847, 10.903], [1.439, 6.494, 0.198], [0.575, 0.223, 3.108], [6.14, 10.43, 0.56], [10.08, 10.527, 10.648], [7.478, 5.291, 11.074], [2.142, 0.191, 7.314], [6.02, 7.806, 1.204], [7.151, 6.066, 7.805], [0.814, 3.841, 3.695], [4.48, 5.581, 0.064], [11.057, 4.555, 5.877], [0.369, 9.305, 4.19], [0.585, 0.062, 9.852], [11.713, 9.52, 8.411], [10.128, 2.395, 4.073], [11.165, 6.878, 7.634], [3.997, 0.917, 0.615], [4.657, 1.457, 6.183], [7.762, 1.276, 8.134], [9.516, 7.893, 3.648], [4.506, 7.336, 8.639], [3.686, 8.37, 11.593], [8.889, 6.453, 6.065]]}}, "structure_relaxed_by_dft": {"cubic_cell_side_angstrom": 11.783, "positions_angstrom": {"Al": [[7.238, 5.455, 5.966], [8.696, 9.413, 3.891], [10.94, 3.758, 4.268], [2.148, 3.965, 4.833], [11.603, 10.259, 9.815], [0.612, 7.907, 8.185], [1.849, 8.207, 11.506], [7.39, 3.767, 0.177], [7.122, 9.097, 1.385], [1.331, 5.824, 10.367], [9.0, 9.11, 10.898], [6.362, 10.492, 10.596]], "Bi": [[2.619, 1.782, 2.114], [4.736, 5.432, 3.798], [8.837, 1.813, 2.486], [9.023, 1.132, 9.93], [11.492, 11.566, 1.12], [2.712, 11.471, 10.873], [7.306, 4.17, 8.806], [11.701, 8.394, 2.269], [5.502, 0.687, 8.477], [8.414, 6.07, 2.596], [5.481, 7.032, 10.9], [8.866, 7.414, 7.978], [0.655, 4.912, 1.634], [6.283, 10.59, 5.253], [4.13, 8.916, 1.795], [5.785, 2.381, 4.62], [1.326, 1.594, 8.466], [2.418, 7.85, 4.895], [8.861, 1.922, 6.446], [5.989, 0.875, 1.105], [3.881, 5.563, 7.716], [3.906, 3.721, 10.957], [11.322, 11.171, 4.664], [10.764, 6.601, 5.178], [11.237, 4.437, 8.12], [2.774, 1.032, 5.41], [9.682, 5.748, 11.052], [3.732, 9.239, 7.824]], "O": [[0.695, 6.581, 3.04], [9.345, 5.342, 8.94], [5.678, 10.661, 7.355], [4.116, 8.923, 5.763], [11.599, 4.931, 10.376], [4.818, 10.815, 9.828], [5.86, 2.971, 0.385], [5.056, 1.05, 3.103], [2.453, 4.793, 9.55], [2.742, 5.608, 5.052], [4.036, 7.42, 3.355], [8.719, 8.785, 0.802], [1.378, 0.913, 0.477], [7.438, 9.24, 10.104], [7.253, 0.846, 5.138], [1.399, 7.45, 9.725], [7.629, 3.692, 6.388], [7.108, 5.587, 4.122], [9.759, 7.66, 10.204], [3.113, 1.37, 9.552], [8.192, 9.721, 5.559], [1.907, 8.817, 1.548], [5.384, 5.385, 5.874], [10.032, 2.635, 8.267], [1.839, 2.808, 6.142], [9.771, 10.752, 3.332], [7.173, 9.547, 3.054], [10.278, 1.519, 1.026], [0.851, 9.618, 11.102], [2.001, 7.76, 7.096], [2.425, 3.736, 1.187], [3.556, 3.202, 4.086], [5.118, 4.405, 9.1], [6.995, 0.375, 10.504], [10.119, 5.128, 3.488], [8.252, 3.814, 1.745], [8.451, 2.958, 10.828], [1.373, 6.487, 0.236], [0.608, 0.245, 3.082], [6.114, 10.321, 0.561], [10.025, 10.494, 10.571], [7.368, 5.316, 11.047], [2.065, 0.107, 7.155], [5.997, 7.716, 1.219], [7.085, 6.049, 7.755], [0.817, 3.771, 3.662], [4.37, 5.557, 0.046], [10.974, 4.45, 5.862], [0.297, 9.244, 4.212], [0.59, 0.075, 9.728], [11.637, 9.441, 8.306], [10.114, 2.254, 4.075], [11.11, 6.797, 7.597], [3.967, 0.854, 0.582], [4.681, 1.477, 6.207], [7.732, 1.208, 8.117], [9.497, 7.836, 3.605], [4.54, 7.399, 8.566], [3.662, 8.361, 11.507], [8.823, 6.406, 6.005]]}}, "run_times": ["melt and quench on the learned potential PET-MAD-S 1.6 (with VASP's single points, to correct its pressure), 6 runs (100 atoms): 8,873 to 10,159 s each on 4 vCPUs (AMD EPYC).", "r²SCAN+rVV10 relaxation in VASP, 6 runs (100 atoms): 693 to 2,883 s each on 16 vCPUs (AMD EPYC).", "r²SCAN response to a field in VASP, 3 runs (100 atoms): 1,567 to 6,655 s each on 16 vCPUs (AMD EPYC, Intel Xeon).", "a step, with no result, 3 runs: 2,841 to 4,967 s each on 16 vCPUs (AMD EPYC).", "r²SCAN+rVV10 elastic constants in VASP, 6 runs (100 atoms): 782 to 1,727 s each on 16 vCPUs (AMD EPYC, Intel Xeon).", "HSE06 levels in VASP, 4 runs (100 atoms): 198 to 328 s each on 16 vCPUs (AMD EPYC).", "r²SCAN optical spectrum in VASP, 4 runs (100 atoms): 393 to 1,004 s each on 16 vCPUs (AMD EPYC, Intel Xeon).", "r²SCAN response to a field in VASP, with no result: 9,756 s on 16 vCPUs (AMD EPYC)."]}